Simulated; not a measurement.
{"formula": "SrAg2MgCl6", "space_group": "R3", "property": "electric field gradients and quadrupole couplings", "method": {"name": "r²SCAN+rVV10", "program": "dft", "known_error": "In our tests on 74 crystals, 83 quadrupole couplings of various elements lay typically 10% from the measured ones, and within 25% four times in five, though small ones can be far off."}, "notes": ["The gradients are for atoms at rest. Vzz is the tensor's principal value of largest size. A coupling is the size of eQVzz/h, for the isotope's tabulated quadrupole moment Q (Stone, IAEA, INDC(NDS)-0833, 2021). A site's number counts its element's sites in the structure's order.", "The remaining notes are on the crystal's structure and ground state.", "r²SCAN+rVV10 puts Cu's and Ag's filled d levels too high, so such a compound's gap is typically 1 to 2 eV too narrow, and can close."], "structure": {"cell": {"a": 6.803, "c": 18.349}, "sites": [["Ag", "3a", 0, 0, 0], ["Ag", "3a", 0, 0, 0.4884], ["Sr", "3a", 0, 0, 0.1966], ["Mg", "3a", 0, 0, 0.6909], ["Cl", "9b", 0.009, 0.7143, 0.6059], ["Cl", "9b", 0.0141, 0.3641, 0.4307]], "relaxed_in": "r²SCAN+rVV10", "starting_structure": "a calculated one from the Alexandria database"}, "values": {"sites": {"Ag1": {"Vzz_1e21_V_per_m2": 3.99, "asymmetry": 0.0}, "Ag2": {"Vzz_1e21_V_per_m2": 1.64, "asymmetry": 0.0}, "Sr": {"Vzz_1e21_V_per_m2": 0.72, "asymmetry": 0.0, "isotope": "87Sr", "quadrupole_coupling_size_MHz": 5.31, "highest_NQR_line_MHz": 0.885}, "Mg": {"Vzz_1e21_V_per_m2": -0.009, "asymmetry": 0.0, "isotope": "25Mg", "quadrupole_coupling_size_MHz": 0.041, "highest_NQR_line_MHz": 0.012}, "Cl1": {"Vzz_1e21_V_per_m2": -4.63, "asymmetry": 0.2, "Vzz_axis": "at 85° to its shortest bond (to Mg)", "isotope": "35Cl", "quadrupole_coupling_size_MHz": 9.14, "highest_NQR_line_MHz": 4.6}, "Cl2": {"Vzz_1e21_V_per_m2": -5.82, "asymmetry": 0.76, "Vzz_axis": "at 89° to its shortest bond (to Mg)", "isotope": "35Cl", "quadrupole_coupling_size_MHz": 11.5, "highest_NQR_line_MHz": 6.29}}}, "ground_state": {"method": "r²SCAN+rVV10", "program": "dft", "energy_above_hull_meV_per_atom": 53, "magnetic_order": "none"}, "notes_on_the_results": {"notes": ["By Löwdin's projections, Cl1's p orbital along the axis of Vzz holds 1.91 electrons, and the two across it 1.86 each on average; Cl2's p orbital along the axis of Vzz holds 1.92 electrons, and the two across it 1.86 each on average. These counts move charge from anions to cations, so they compare only between sites with like neighbours, and to about 0.03 electron. In our tests an imbalance of under 0.2 electron followed the gradient poorly."]}, "run_times": {"this_property": ["r²SCAN+rVV10 single point with electric field gradients (10 atoms, 196 k-points): 45 s on 4 vCPUs (Intel Xeon).", "r²SCAN+rVV10 single point (10 atoms, 196 k-points): 47 s on 4 vCPUs (Intel Xeon).", "Together these used 6.1 vCPU-minutes."]}}